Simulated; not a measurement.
{"formula": "PbBiO2Cl", "space_group": "Cmcm", "property": "relaxed structure and ground state", "method": {"name": "BLYP", "program": "dft", "in_general": "The crystal is relaxed with density functional theory in a plane-wave PAW code, using BLYP, a GGA functional, with spin. DFT starts from a learned potential's guess (PET-MAD or PET-OMat) where that lies near the starting structure, and from the starting structure too where the guess goes far. A few collinear magnetic orders are tried wherever a moment survives, and the relaxation keeps the starting symmetry unless such an order lowers it. All this is at 0 K, for perfectly ordered crystals, without zero-point energy, spin–orbit coupling, a Hubbard U or long-range dispersion forces.", "caveats": ["Spin–orbit coupling, which is left out, may narrow this gap. In our tests on 266 insulators with bismuth, pooled over methods from PBE and r²SCAN to hybrids and G₀W₀, it took 0.45 eV off the gap in the median, and up to 1.7."]}, "structure": {"cell": {"a": 5.809, "b": 13.203, "c": 5.738}, "sites": [["Pb", "4c", 0, 0.1031, 0.25], ["Bi", "4c", 0, 0.4161, 0.25], ["O", "8e", 0.2642, 0, 0], ["Cl", "4c", 0, 0.7575, 0.25]], "relaxed_in": "BLYP", "starting_structure": "a measured one from the Crystallography Open Database", "before_relaxation": {"space_group": "Cmcm", "cell": {"a": 5.627, "b": 12.425, "c": 5.575}, "sites": [["Pb", "4c", 0, 0.115, 0.25], ["Bi", "4c", 0, 0.41, 0.25], ["O", "8e", 0.25, 0, 0], ["Cl", "4c", 0, 0.75, 0.25]]}}, "values": {"volume_Å3_per_atom": 22.0, "density_g_per_cm3": 7.3, "formation_energy_eV_per_atom": -1.303, "band_gap_eV": 2.29, "least_direct_gap_eV": 2.36, "magnetic_order": "none"}, "measured": ["Measured at an unlisted temperature: a = 5.627 Å, b = 12.425 Å and c = 5.575 Å (Arkiv for Mineralogi och Geologi 2, 565, 1960; COD 9012425). The relaxed volume is 12.9% larger. In the measured cell, the relaxed fractional coordinates put every atom within 0.15 Å of its measured place."], "notes_on_the_results": {"notes": ["Relaxed PbBiO₂Cl: space group Cmcm, 10 atoms in the primitive cell, 22.00 Å³ per atom, 7.30 g/cm³", "Neighbours: Pb has 4 O at 2.50 Å and 4 Cl (2 at 3.41 and 2 at 3.55 Å). Bi has 4 O at 2.27 Å [BiO₄, all to one side, with angles of 74, 78 and 122°]. O has 2 Bi at 2.27 Å (106° apart) and 2 Pb at 2.50 Å. Cl has 4 Pb (2 at 3.41 and 2 at 3.55 Å). The shortest Bi–Bi distance is 3.62 Å, Pb–Bi 3.81 Å and Pb–Pb 3.96 Å.", "Formation energy: −1.303 eV per atom, from fcc Pb (space group Fm-3m), rhombohedral Bi (space group R-3m), O₂ molecules and Cl₂ molecules.", "Magnetism: no moments survive from a start with parallel spins.", "Band gap (BLYP): 2.29 eV, indirect, from a point near k = (0.37, 1, 0.39) to Γ. The least direct gap is 2.36 eV, at Γ. Spin–orbit coupling, which is left out, may narrow this gap. In our tests on 266 insulators with bismuth, pooled over methods from PBE and r²SCAN to hybrids and G₀W₀, it took 0.45 eV off the gap in the median, and up to 1.7. Here k is in the reciprocal axes of the conventional cell."]}, "run_times": {"this_calculation": ["BLYP single point (10 atoms, 48 k-points, spin-polarised): 5 s on 4 vCPUs (AMD EPYC).", "BLYP relaxation (10 atoms, 48 k-points, 7 steps): 8 s on 4 vCPUs (AMD EPYC).", "BLYP relaxation (10 atoms, 200 k-points, 2 steps): 8 s on 16 vCPUs (Intel Xeon).", "BLYP single point with band energies, 2 runs (10 atoms, 48 k-points): 5 s (bands at 20 k-points) and 7 s (bands at 59 k-points) on 4 vCPUs (AMD EPYC).", "Together these used 3.8 vCPU-minutes."]}}